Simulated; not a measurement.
{"formula": "SrY", "space_group": "P4/nmm", "property": "plasma frequency and Fermi velocity", "method": {"name": "r²SCAN", "program": "The DFT code and BoltzTraP2 26.3.1", "known_error": "In our tests on 28 metals, its plasma frequencies missed the measured ones by 13% in the median and were mostly too high, most of all in the magnets Fe and FeSn, at 1.7 and 2.6 times the measured."}, "notes": ["BoltzTraP2 interpolated the bands from 288 irreducible k-points. The sums over the Fermi surface are at 300 K, without spin–orbit coupling. The plasma frequency is Drude's, unscreened. All electrons are taken to have one mean free path λ, which isn't calculated. Correlations that make electrons heavier are left out.", "These are the figures of the magnetic order that is given, and can change much with that order.", "The remaining notes are on the crystal's structure and ground state.", "r²SCAN can give a metal moments that are too large, or that the real one lacks, and can choose the wrong order."], "caution": "The crystal's structure or ground state is in some doubt; see the notes after the results.", "structure": {"origin_choice": 2, "cell": {"a": 3.986, "c": 10.91}, "sites": [["Sr", "2c", 0.25, 0.25, 0.1559], ["Y", "2c", 0.25, 0.25, 0.5931]], "relaxed_in": "r²SCAN", "starting_structure": "a calculated one from the Alexandria database"}, "values": {"plasma_frequency_eV": 1.65, "rms_fermi_velocity_1e5_m_per_s": 2.27, "resistivity_times_mean_free_path_1e-16_ohm_m2": 44.4, "lowest_plasma_frequency_eV": 1.19, "highest_plasma_frequency_eV": 1.84, "resistivity_times_mean_free_path_along_best_axis_1e-16_ohm_m2": 37.5, "resistivity_times_mean_free_path_along_worst_axis_1e-16_ohm_m2": 70.6, "spin_polarisation_of_current_percent": -37}, "ground_state": {"method": "r²SCAN", "program": "dft", "energy_above_hull_meV_per_atom": null, "magnetic_order": "ferromagnetic"}, "notes_on_the_results": {"notes": ["The plasma frequency is 1.84 eV in the ab plane and 1.19 along c, with a root mean square of 1.65.", "The resistivity times λ is 37.5 × 10⁻¹⁶ Ω m² in the ab plane and 70.6 along c, with a harmonic mean of 44.4.", "The mean plasma frequency is 0.93 eV for the majority spin and 1.36 eV for the minority spin, which add in squares. In these sums the two spins have 0.29 and 0.59 states per eV and atom, with root-mean-square velocities of 2.21 and 2.29 × 10⁵ m/s. With one relaxation time, the current's spin polarisation is 37%, in favour of the minority spin.", "The remaining notes are on the crystal's structure and ground state.", "A distortion to a lower symmetry shifts atoms by up to 0.01 Å, which is averaged out in the structure that is given."]}, "run_times": {"this_property": ["r²SCAN single point with band energies, 5 runs (4 atoms, 1,200 k-points, spin-polarised): from 4.2 min (bands at 320 k-points) to 6.3 min (bands at 126 k-points) on 4 vCPUs (Intel Xeon), summing to 26 min.", "BoltzTraP2, band interpolation and Boltzmann transport, 3 runs (4 atoms, 12 bands): from 5 s (50 irreducible k-points) to 6 s (288 irreducible k-points) on 4 vCPUs (AMD EPYC), summing to 16 s.", "Together these used 1.8 vCPU-hours."]}}